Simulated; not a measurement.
{"formula": "LiC4PN4F2", "space_group": "Pbcm", "property": "electric field gradients and quadrupole couplings", "method": {"name": "r²SCAN", "program": "dft", "known_error": "In our tests on 74 crystals, 83 quadrupole couplings of various elements lay typically 10% from the measured ones, and within 25% four times in five, though small ones can be far off."}, "notes": ["The gradients are for atoms at rest. Vzz is the tensor's principal value of largest size. A coupling is the size of eQVzz/h, for the isotope's tabulated quadrupole moment Q (Stone, IAEA, INDC(NDS)-0833, 2021). A site's number counts its element's sites in the structure's order.", "The remaining notes are on the crystal's structure and ground state.", "The gap in r²SCAN is typically 20 to 30% too narrow, by our tests."], "structure": {"cell": {"a": 5.774, "b": 17.909, "c": 7.605}, "sites": [["Li", "4d", 0.1227, 0.1466, 0.25], ["C", "4d", 0.3059, 0.9791, 0.25], ["C", "4d", 0.449, 0.2883, 0.25], ["C", "8e", 0.2163, 0.6427, 0.579], ["P", "4d", 0.4288, 0.8839, 0.25], ["N", "4d", 0.2315, 0.0387, 0.25], ["N", "4d", 0.3614, 0.2305, 0.25], ["N", "8e", 0.0893, 0.6549, 0.0341], ["F", "8e", 0.3923, 0.0928, 0.5988]], "relaxed_in": "r²SCAN", "starting_structure": "a calculated one from the Materials Cloud three-dimensional crystals database, as copied in the data set Massive Atomic Diversity"}, "values": {"sites": {"Li": {"Vzz_1e21_V_per_m2": -0.038, "asymmetry": 0.13, "isotope": "7Li", "quadrupole_coupling_size_MHz": 0.036, "highest_NQR_line_MHz": 0.018}, "C1": {"Vzz_1e21_V_per_m2": -4.33, "asymmetry": 0.03}, "C2": {"Vzz_1e21_V_per_m2": -4.47, "asymmetry": 0.01}, "C3": {"Vzz_1e21_V_per_m2": -4.34, "asymmetry": 0.01}, "P": {"Vzz_1e21_V_per_m2": -1.53, "asymmetry": 0.66}, "N1": {"Vzz_1e21_V_per_m2": -8.23, "asymmetry": 0.03, "Vzz_axis": "towards a neighbouring C", "isotope": "14N", "quadrupole_coupling_size_MHz": 4.07, "highest_NQR_line_MHz": 3.08}, "N2": {"Vzz_1e21_V_per_m2": -8.21, "asymmetry": 0.02, "Vzz_axis": "towards a neighbouring C", "isotope": "14N", "quadrupole_coupling_size_MHz": 4.06, "highest_NQR_line_MHz": 3.06}, "N3": {"Vzz_1e21_V_per_m2": -8.33, "asymmetry": 0.04, "Vzz_axis": "towards a neighbouring C", "isotope": "14N", "quadrupole_coupling_size_MHz": 4.12, "highest_NQR_line_MHz": 3.12}, "F": {"Vzz_1e21_V_per_m2": 17.8, "asymmetry": 0.12}}}, "ground_state": {"method": "r²SCAN", "program": "dft", "energy_above_hull_meV_per_atom": 553, "magnetic_order": "none"}, "notes_on_the_results": {"notes": ["By Löwdin's projections, N1's p orbital along the axis of Vzz holds 1.50 electrons, and the two across it 1.11 each on average; N2's p orbital along the axis of Vzz holds 1.50 electrons, and the two across it 1.11 each on average; N3's p orbital along the axis of Vzz holds 1.50 electrons, and the two across it 1.11 each on average. These counts move charge from anions to cations, so they compare only between sites with like neighbours, and to about 0.03 electron. In our tests such counts followed large changes of a gradient, but not always those of about 10%."]}, "run_times": {"this_property": ["r²SCAN single point with electric field gradients (48 atoms, 60 k-points): 14 s on 16 vCPUs (Intel Xeon).", "r²SCAN single point (48 atoms, 60 k-points): 14 s on 16 vCPUs (AMD EPYC).", "Together these used 7.5 vCPU-minutes."]}}